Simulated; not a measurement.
{"formula": "TbCu3Fe4O12", "space_group": "Im-3", "property": "refractive index and optical absorption", "method": {"name": "r²SCAN+U by independent particles, moved to HSE06's gap, without excitons, local fields, phonons or spin–orbit coupling", "program": "our DFT code", "known_error": "We have no test on magnets or with 4f electrons held in the core, and in our tests on 54 other crystals with direct gaps over 1.2 eV, it missed the refractive index measured below the gap by 3% on average."}, "notes": ["The onsets share the error of HSE06's gap. In our tests on 44 magnetic insulators of 3d metals, HSE06 missed the measured gap, mostly an edge of absorption, by 0.7 eV on average, and was usually too wide.", "The remaining notes are on the crystal's structure and ground state.", "The measured crystal that matches it was made under high pressure, and may be only metastable at normal pressure.", "Tb is calculated as trivalent, with its 4f electrons held in the core, so their moment and levels are left out. Its PAW file is pslibrary's, regenerated with an added f projector that was set by agreement with VASP.", "r²SCAN binds monovalent Cu in oxides too weakly against divalent Cu and the metal, by about 0.1 eV for each Cu atom in our test against measurement. So it makes Cu₂O unstable against CuO and Cu, though the real one is stable. Tb's filled 4f level can really lie above the anions' bands, and narrow the gap greatly.", "In our tests on oxides, the gap in r²SCAN with a U missed measured ones by 0.5 eV on average, and was about as often too wide as too narrow.", "r²SCAN+U can choose the wrong magnetic order, or give one to a crystal that really has none."], "caution": "Some of these results are doubtful; see the notes after them.", "values": {"refractive_index_at_long_wavelengths": 2.83, "electronic_permittivity": 7.99, "refractive_index_at_589_nm": 4.03, "abbe_number": null, "onset_of_direct_absorption_at_1_per_μm_eV": 2.07, "onset_above_band_gap_eV": 0.0, "onset_of_direct_absorption_at_10_per_μm_eV": 2.2, "direct_absorption_at_589_nm_per_μm": 2.9, "efficiency_of_an_ideal_solar_cell_0.5_μm_thick_by_direct_absorption_percent": 21.1}, "structure": {"cell": {"a": 7.367}, "sites": [["Tb", "2a", 0, 0, 0], ["Cu", "6b", 0, 0.5, 0.5], ["Fe", "8c", 0.25, 0.25, 0.25], ["O", "24g", 0, 0.1649, 0.3086]], "relaxed_in": "r²SCAN+U (U = 2.5 eV on Fe)", "starting_structure": "a measured one from the Crystallography Open Database"}, "ground_state": {"method": "r²SCAN+U", "program": "our DFT code", "energy_above_hull_meV_per_atom": 19, "magnetic_order_without_4f_moments": "antiferromagnetic"}, "notes_on_the_results": {"notes": ["Every transition is moved up by 1.09 eV, which makes the least direct gap 2.07 eV, as in HSE06. That is also its band gap.", "The transition across r²SCAN+U's least direct gap is weak: its Kane energy 2|p|²/m is 0.17 eV, as a mean over polarisations. Several states lie at each end, and the Kane energy is summed over those at one end. The first transition at that point whose mean Kane energy is 1 eV or more lies 0.25 eV higher.", "Up to 9 eV, the mean ε₂, smoothed, has peaks of 15 at 2.5 eV, 7.5 at 4.2 eV and 11 at 5.3 eV.", "Light of 589 nm lies above the direct gap, so the index there is the real part of a complex one, which we haven't tested and which can change fast with the wavelength. The index doesn't rise from 656 nm to 486, where it is 3.45 and 3.12, so it has no Abbe number.", "Sunlight (AM1.5G) offers 13.1 mA/cm² above the band gap of 2.07 eV, of which a film 500 nm thick on a mirror, with no reflection at its front, absorbs 13.0. With only the radiative loss of a perfect absorber with that gap, a film's efficiency would be 21.1%. That is as uncertain as the absorption near the edge.", "The shift exceeds the gap that it corrects, so the strength of the absorption near the edge is uncertain. Where that absorption is strong, the index is uncertain too, even at long wavelengths. In a magnet one shift for all transitions is crude, and those within an ion's own shell, which colour many such crystals, are missing. The 4f electrons of Tb are held in the core, so every transition from or to them is missing, and the real crystal can absorb light below these onsets."]}, "run_times": {"this_property": ["Our DFT code, HSE06 single point with band energies (40 atoms, 3×3×3 k-mesh, bands at 4 k-points, spin-polarised): 6.4 min on 32 vCPUs (AMD EPYC).", "Our DFT code, r²SCAN+U single point with independent-particle optics, 2 runs (40 atoms, 5×5×5 k-mesh, spin-polarised): 27 s (1 k-point for the optics, 99 empty bands) and 16 min (147 empty bands) on 16 vCPUs (AMD EPYC).", "Together these used 7.8 vCPU-hours."]}}